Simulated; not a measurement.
{"material": "amorphous SiO₂/largely crystalline HfO₂ with an oxide layer of 75% Ge and 25% B", "family": "dipole layers between amorphous silica and largely crystalline hafnia", "design": {"dopant": "Ge", "codopant": "B", "share": 25}, "added_cations_1e14_per_cm2": {"B": 1.81, "Ge": 5.44}, "method": "Learned potentials made this structure. NEP89 quenched the two films, and PET-MAD relaxed them, and then, with every mass set to 25 u, melted the middle of the stack at 5000 K, held it at 3200 K for 4.5 ps, cooled it to 1400 K in 9 ps and then to 100 K, and relaxed it. r²SCAN at 500 eV (PAW, Γ point, dipole correction) then relaxed it for up to 12 steps, towards 0.12 eV/Å. Atoms tagged 0 stayed where the potentials put them, and those tagged 2 moved as one body. The undoped stacks' and crystalline oxides' values were calculated beforehand in the DFT code, with the same PAW files. A threshold shift is the vacuum step of a blank, which is the same stack with a layer of HfO₂, less this stack's.", "check_against_measurements": "This method missed its check: for six elements, differences between mean shifts were 0.32 V off, where 0.25 was allowed and predicting no change gives 0.44. That supports a large change's direction, and not its size. The other quantities are unchecked. No measured shift was compared for B. No measured shift was compared for Ge.", "limits": "There is no silicon channel, gate metal or fixed charge, and the layer was put at the interface by hand. The potentials have no explicit long-range electrostatics. PET-MAD's energies favour large dipoles more than r²SCAN's do, so it probably exaggerates differences between layers. The slab's free faces can set its gap. The melt's height is fixed by an assumed volume for each oxide, which the added thickness mostly repeats.", "note": "This is one small glass. Its step scatters from glass to glass by 0.6 to 1.2 V, depending on the layer, so only the mean of many is a prediction. A state's shares are as the DFT code divides it among the atoms, and another division would give other shares.", "zero_of_the_shifts": "The blank only adds HfO₂ to HfO₂, which should shift nothing, yet its vacuum step lies 0.26 ± 0.05 V from that of the stack with no layer, for an unknown cause. So the zero of these shifts is unsure by about that much, and those from the blank were mostly more negative than the measured ones. This layer's mean shift is negative from the blank and positive from the stack with no layer, so the calculation doesn't show which way it moves a threshold.", "threshold_shift_of_all_cells_V": {"mean": -0.161, "standard_error": 0.087, "cells": 124, "mean_from_the_stack_with_no_layer": 0.099}, "r2SCAN": {"vacuum_step_hafnia_less_silica_eV": -2.106, "slab_gap_eV": 4.105, "highest_filled_state_shares": {"O": 0.95, "Si": 0.03, "Hf": 0.01, "Ge": 0.0, "B": 0.01}, "lowest_empty_state_shares": {"O": 0.4, "Si": 0.0, "Hf": 0.59, "Ge": 0.01, "B": 0.0}, "threshold_shift_V": 0.737, "largest_force_left_eV_per_angstrom": 0.116, "dopants": {"B": {"effective_coordination_number": 2.99, "oxygen_bond_angstrom": 1.365, "share_of_its_oxygens_on_Si": 0.2, "share_of_its_oxygens_on_Hf": 0.6}, "Ge": {"effective_coordination_number": 4.03, "oxygen_bond_angstrom": 1.762, "share_of_its_oxygens_on_Si": 0.27, "share_of_its_oxygens_on_Hf": 0.68}}, "Si_O_Si_bridges": 42, "oxygens_on_one_Si": 12, "O_O_bonds": 0}, "structure_from_the_learned_potentials": {"cell_angstrom": [10.5, 10.5, 29.0], "elements": "O O Si O O O O Si Si O O Si O O O Si O O Si Si Si O O Si O O O Si O O Si Si O O O O O Si Si O O O Si Si O O Si O O Si O O O O O O O O O Si O Si Si O O O O Si Si O O Si Hf O O O Hf Hf O O O Hf O Hf O Hf Hf O O Hf Hf O O O O Hf O O O O Hf Hf O Hf Hf O O O O O O O O O Hf Hf Hf Hf O O O O O Hf O O Hf O O O O Hf O O O Hf Hf O O O Hf O O O O Ge O Ge O Ge O O Ge O O O O O O O O Ge B Ge O O B", "tags": "10001011101011000110110111110011001110110101000100010101111001010000100011221212111121222222212221121212211211221112122212211111111212221122122111111111111111111111111", "positions_angstrom": [[9.591, 2.597, 10.77], [0.514, 7.755, 8.067], [7.578, 5.099, 6.106], [5.448, 2.96, 7.46], [8.497, 3.167, 13.151], [6.96, 9.418, 5.888], [9.3, 7.838, 11.913], [8.52, 3.566, 11.6], [2.544, 0.606, 9.482], [1.35, 4.02, 5.521], [1.314, 9.597, 13.346], [0.034, 3.964, 6.506], [1.262, 1.622, 9.48], [3.745, 8.996, 12.584], [3.249, 5.728, 5.752], [6.077, 6.374, 8.359], [7.47, 6.648, 5.532], [9.788, 6.345, 9.713], [10.26, 1.316, 10.025], [3.808, 7.034, 6.516], [5.849, 4.45, 10.602], [7.164, 3.519, 10.685], [5.039, 7.69, 5.687], [6.918, 0.524, 12.428], [0.663, 5.988, 11.953], [7.946, 9.296, 10.006], [6.645, 0.888, 10.856], [4.735, 6.007, 12.771], [6.71, 7.757, 7.793], [0.316, 5.029, 7.697], [6.61, 10.197, 9.736], [2.293, 9.422, 12.042], [4.504, 6.445, 7.89], [2.979, 3.756, 7.593], [8.475, 0.087, 12.596], [2.659, 0.174, 11.053], [8.74, 5.181, 11.724], [4.164, 3.02, 8.417], [9.713, 6.371, 11.331], [10.428, 10.431, 10.897], [4.05, 3.232, 5.269], [1.904, 6.054, 9.65], [5.555, 2.891, 5.854], [1.587, 3.945, 15.321], [9.461, 0.794, 8.7], [3.743, 1.508, 8.825], [9.966, 0.881, 7.17], [5.358, 9.234, 10.3], [0.534, 10.145, 6.858], [2.902, 4.169, 6.001], [2.411, 9.718, 8.597], [6.124, 5.92, 9.902], [6.595, 4.036, 5.341], [5.387, 4.68, 12.14], [0.008, 2.388, 6.894], [6.164, 9.662, 12.805], [5.585, 7.26, 12.205], [3.236, 6.116, 12.142], [1.807, 8.167, 11.138], [0.559, 6.25, 8.708], [9.084, 4.483, 5.94], [5.187, 8.787, 11.894], [1.488, 8.949, 7.511], [4.631, 3.778, 9.766], [8.576, 0.774, 6.36], [6.12, 1.372, 5.678], [6.996, 5.216, 7.641], [7.029, 0.372, 6.614], [1.985, 6.55, 11.223], [2.605, 8.134, 6.625], [6.599, 0.377, 8.239], [6.583, 7.89, 6.168], [1.992, 2.06, 17.96], [3.058, 8.911, 20.079], [6.534, 5.52, 23.723], [1.615, 0.272, 21.917], [4.377, 3.476, 19.736], [2.726, 9.019, 22.199], [7.714, 5.736, 14.812], [9.392, 3.77, 21.718], [3.336, 3.847, 18.012], [1.775, 5.395, 18.416], [5.519, 9.053, 19.536], [9.404, 3.925, 19.535], [4.092, 2.022, 23.687], [1.961, 8.825, 18.225], [0.14, 0.268, 23.304], [4.145, 0.272, 21.723], [9.341, 2.021, 23.678], [2.729, 2.021, 22.208], [7.976, 5.519, 22.195], [9.339, 5.524, 23.674], [6.536, 9.015, 23.724], [0.308, 9.114, 19.494], [1.283, 2.02, 23.731], [5.391, 0.266, 23.308], [4.143, 3.769, 21.724], [3.183, 7.174, 18.151], [5.491, 1.896, 19.662], [6.862, 3.767, 21.916], [4.493, 7.197, 19.664], [5.39, 7.266, 23.301], [6.372, 8.034, 16.127], [5.39, 3.768, 23.309], [7.978, 2.018, 22.201], [8.187, 5.71, 20.01], [2.989, 5.5, 20.103], [1.613, 3.77, 21.918], [5.476, 5.172, 19.7], [5.436, 10.496, 17.588], [9.39, 7.268, 21.712], [6.862, 0.268, 21.914], [0.175, 5.651, 19.76], [9.591, 5.217, 16.612], [8.872, 4.033, 14.923], [0.138, 3.769, 23.307], [6.867, 8.916, 17.868], [2.726, 5.521, 22.201], [1.282, 5.522, 23.725], [9.394, 0.273, 21.716], [0.622, 7.17, 17.846], [4.14, 7.267, 21.717], [6.535, 2.016, 23.727], [4.382, 0.22, 19.557], [2.795, 0.196, 18.259], [8.741, 2.024, 20.029], [9.397, 0.166, 19.557], [1.872, 5.148, 16.401], [2.872, 2.048, 20.045], [0.129, 0.97, 18.009], [1.475, 2.516, 16.144], [0.137, 7.269, 23.299], [8.226, 9.029, 19.978], [1.609, 7.27, 21.907], [4.093, 9.017, 23.674], [7.976, 9.018, 22.193], [4.4, 3.894, 16.022], [0.732, 3.514, 18.701], [6.86, 7.269, 21.906], [1.284, 9.016, 23.724], [9.634, 7.369, 19.562], [9.342, 9.02, 23.669], [4.091, 5.522, 23.679], [9.978, 0.002, 15.261], [4.882, 5.985, 14.432], [9.048, 9.46, 11.366], [1.809, 9.221, 16.263], [9.869, 6.892, 16.53], [6.001, 0.87, 15.487], [6.847, 5.392, 18.597], [3.054, 3.818, 14.601], [6.367, 1.724, 13.316], [9.456, 0.926, 16.621], [8.342, 10.474, 17.717], [0.284, 4.147, 14.419], [8.686, 7.639, 17.698], [10.259, 7.738, 15.062], [4.327, 1.961, 16.803], [6.358, 7.094, 18.636], [7.805, 3.99, 18.272], [5.754, 5.317, 16.876], [0.687, 9.265, 14.955], [6.125, 1.944, 14.624], [6.289, 6.406, 15.5], [5.998, 3.215, 15.085], [8.801, 2.409, 16.103], [5.243, 0.948, 16.623]]}, "structure_after_r2SCAN": {"cell_angstrom": [10.5, 10.5, 29.0], "elements": "O O Si O O O O Si Si O O Si O O O Si O O Si Si Si O O Si O O O Si O O Si Si O O O O O Si Si O O O Si Si O O Si O O Si O O O O O O O O O Si O Si Si O O O O Si Si O O Si Hf O O O Hf Hf O O O Hf O Hf O Hf Hf O O Hf Hf O O O O Hf O O O O Hf Hf O Hf Hf O O O O O O O O O Hf Hf Hf Hf O O O O O Hf O O Hf O O O O Hf O O O Hf Hf O O O Hf O O O O Ge O Ge O Ge O O Ge O O O O O O O O Ge B Ge O O B", "tags": "10001011101011000110110111110011001110110101000100010101111001010000100011221212111121222222212221121212211211221112122212211111111212221122122111111111111111111111111", "positions_angstrom": [[9.645, 2.635, 10.716], [0.514, 7.755, 8.067], [7.578, 5.099, 6.106], [5.448, 2.96, 7.46], [8.476, 3.118, 13.055], [6.96, 9.418, 5.888], [9.304, 7.872, 11.896], [8.564, 3.584, 11.528], [2.549, 0.614, 9.449], [1.35, 4.02, 5.521], [1.288, 9.626, 13.134], [0.034, 3.964, 6.506], [1.271, 1.624, 9.442], [3.742, 8.942, 12.522], [3.249, 5.728, 5.752], [6.077, 6.374, 8.359], [7.47, 6.648, 5.532], [9.801, 6.337, 9.726], [10.28, 1.327, 9.998], [3.808, 7.034, 6.516], [5.887, 4.452, 10.553], [7.233, 3.568, 10.587], [5.039, 7.69, 5.687], [6.883, 0.573, 12.33], [0.723, 6.082, 11.934], [7.958, 9.277, 9.967], [6.62, 0.883, 10.758], [4.767, 6.006, 12.672], [6.71, 7.757, 7.793], [0.316, 5.029, 7.697], [6.61, 10.155, 9.695], [2.334, 9.416, 11.917], [4.504, 6.445, 7.89], [2.979, 3.756, 7.593], [8.434, 0.129, 12.515], [2.714, 0.204, 11.011], [8.821, 5.186, 11.774], [4.164, 3.02, 8.417], [9.75, 6.407, 11.341], [10.434, 10.446, 10.869], [4.05, 3.232, 5.269], [1.919, 6.016, 9.597], [5.555, 2.891, 5.854], [1.632, 3.984, 14.93], [9.461, 0.794, 8.7], [3.743, 1.508, 8.825], [9.966, 0.881, 7.17], [5.373, 9.186, 10.271], [0.534, 10.145, 6.858], [2.902, 4.169, 6.001], [2.411, 9.718, 8.597], [6.131, 5.943, 9.904], [6.595, 4.036, 5.341], [5.453, 4.679, 12.097], [0.008, 2.388, 6.894], [6.111, 9.739, 12.776], [5.659, 7.279, 12.235], [3.304, 6.132, 12.0], [1.874, 8.183, 10.977], [0.559, 6.25, 8.708], [9.084, 4.483, 5.94], [5.208, 8.785, 11.872], [1.488, 8.949, 7.511], [4.65, 3.779, 9.759], [8.576, 0.774, 6.36], [6.12, 1.372, 5.678], [6.996, 5.216, 7.641], [7.029, 0.372, 6.614], [2.028, 6.575, 11.132], [2.605, 8.134, 6.625], [6.599, 0.377, 8.239], [6.583, 7.89, 6.168], [2.067, 2.093, 17.56], [3.094, 8.959, 19.731], [6.583, 5.573, 23.357], [1.664, 0.325, 21.551], [4.422, 3.541, 19.376], [2.775, 9.072, 21.833], [7.792, 5.866, 14.73], [9.44, 3.823, 21.353], [3.378, 3.912, 17.662], [1.801, 5.433, 18.042], [5.543, 9.122, 19.227], [9.456, 3.969, 19.122], [4.14, 2.075, 23.322], [1.99, 8.87, 17.902], [0.188, 0.321, 22.938], [4.194, 0.325, 21.357], [9.389, 2.074, 23.313], [2.778, 2.074, 21.842], [8.025, 5.572, 21.829], [9.388, 5.577, 23.309], [6.584, 9.068, 23.358], [0.346, 9.147, 19.171], [1.332, 2.073, 23.365], [5.439, 0.319, 22.942], [4.191, 3.822, 21.358], [3.229, 7.237, 17.784], [5.532, 1.969, 19.316], [6.91, 3.82, 21.55], [4.523, 7.255, 19.306], [5.438, 7.32, 22.936], [6.33, 8.144, 15.853], [5.438, 3.821, 22.943], [8.026, 2.072, 21.835], [8.231, 5.76, 19.652], [3.008, 5.553, 19.731], [1.661, 3.823, 21.552], [5.513, 5.243, 19.426], [5.454, 10.583, 17.292], [9.438, 7.321, 21.346], [6.911, 0.321, 21.548], [0.212, 5.69, 19.4], [9.744, 5.21, 16.449], [8.898, 4.096, 14.736], [0.186, 3.822, 22.941], [6.887, 9.004, 17.588], [2.775, 5.574, 21.836], [1.33, 5.575, 23.359], [9.442, 0.326, 21.35], [0.66, 7.223, 17.505], [4.189, 7.32, 21.352], [6.583, 2.069, 23.362], [4.411, 0.296, 19.204], [2.829, 0.235, 17.918], [8.82, 2.082, 19.66], [9.46, 0.213, 19.212], [2.032, 5.173, 16.005], [2.927, 2.104, 19.678], [0.195, 0.984, 17.66], [1.502, 2.566, 15.767], [0.186, 7.322, 22.933], [8.265, 9.085, 19.624], [1.657, 7.323, 21.541], [4.141, 9.07, 23.308], [8.025, 9.071, 21.828], [4.357, 4.037, 15.691], [0.801, 3.549, 18.325], [6.909, 7.322, 21.54], [1.332, 9.069, 23.358], [9.674, 7.41, 19.216], [9.39, 9.073, 23.303], [4.139, 5.575, 23.313], [9.905, -0.015, 14.968], [4.861, 5.958, 14.339], [9.045, 9.486, 11.323], [1.783, 9.31, 15.972], [9.87, 6.904, 16.23], [6.147, 1.042, 15.291], [6.865, 5.451, 18.299], [3.088, 3.812, 14.193], [6.296, 1.84, 13.094], [9.477, 0.958, 16.318], [8.364, 10.536, 17.414], [0.272, 4.232, 14.129], [8.705, 7.69, 17.357], [10.281, 7.718, 14.757], [4.303, 2.024, 16.452], [6.409, 7.168, 18.348], [7.794, 4.035, 17.941], [5.763, 5.39, 16.665], [0.643, 9.273, 14.7], [6.166, 2.102, 14.406], [6.301, 6.497, 15.323], [6.033, 3.372, 14.859], [8.871, 2.481, 15.884], [5.282, 1.058, 16.345]]}, "run_times": ["melt and quench of 2 cells with the learned potential PET-MAD, 64 runs (167 atoms): 2,628 to 5,734 s each on 4 vCPUs (AMD EPYC, Intel Xeon).", "r²SCAN relaxation, 127 runs (167 atoms): 89 to 947 s each on 16 vCPUs (AMD EPYC, Intel Xeon).", "HSE06 single point, 4 runs (167 atoms): 550 to 1,149 s each on 16 vCPUs (AMD EPYC, Intel Xeon)."]}